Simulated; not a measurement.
{"formula": "Pb2ZrTiO6", "space_group": "R3m", "property": "point defect", "of": {"defect": "interstitial Cr"}, "method": {"name": "HSE06 supercell at one k-point, with the atoms relaxed from where r²SCAN left them after a search in PBEsol, and corrected for its size, with r²SCAN's changes of energy in a larger supercell of 130 atoms", "program": "VASP 6.6.1, with our DFT code for the band gap and the permittivities, and pydefect 0.10.1 for the correction", "known_error": "Twelve levels of V to Ni in five semiconductors, none an oxide or halide, lay 0.2 eV too near the valence band on average and up to 0.75; those tests had no larger supercell and no relaxation in the hybrid. This method failed a later check on impurities of many sorts, though it would have passed without the cases in Ge. It missed 11 of 52 measured levels, and we allowed at most a fifth. With each missed one put at a band edge, it was off by 17% of the gap on average, and a guess of mid-gap by 24%. That leaves out 54 more, which it hadn't settled or hadn't been run for. Of the 33 in hosts other than Ge it missed 2, and was off by 9%, against that guess's 24%."}, "notes": ["Charges from +6 to +2 were calculated, in a supercell of 60 atoms whose images lie 10.0 Å apart. There, at one mean-value k-point, away from Γ, VASP relaxed 54 defect structures with PBEsol, and then, with r²SCAN, the best at each charge that the defect held. A relaxation stops, often at its first step in the second functional, once it is predicted to gain under 4 meV more in the first or 8 meV in the second, and that gain is counted. One that runs out of steps may have up to 50 meV left. The size correction (after Kumagai and Oba) uses a static permittivity of 30 to 171 by axis.", "Only its likeliest places were calculated, so a lower one may have been missed. Only the nearest neighbours are listed, so longer bonds may be left out.", "In such a compound of Pb and Ti, HSE06's gap may be too wide as well as too narrow, and the levels' depths err with it.", "The remaining notes are on the crystal's structure and ground state.", "In a wide-gap oxide of Ti, V, Nb, Ta, Mo or W, the gap in r²SCAN is typically 0 to 15% below the measured edge of absorption, by our tests."], "caution": "The crystal's structure or ground state is in some doubt; see the notes after the results.", "values": {"host_band_gap_eV": 3.9, "stable_charges": null, "transition_levels": [{"charges": "+5/+4", "above_valence_band_eV": 0.07, "below_conduction_band_eV": 3.83}, {"charges": "+4/+3", "above_valence_band_eV": 0.68, "below_conduction_band_eV": 3.23}, {"charges": "+3/+2", "above_valence_band_eV": 1.93, "below_conduction_band_eV": 1.98}, {"charges": "+2/+1", "above_valence_band_eV": null, "below_conduction_band_eV": null}, {"charges": "+1/0", "above_valence_band_eV": null, "below_conduction_band_eV": null}], "capture_of_a_carrier": {"charge_before": 3, "captures": "electron", "zero_phonon_line_eV": 1.98, "relaxation_energy_eV": 0.62, "mean_phonon_energy_meV": 61, "huang_rhys_factor": null, "classical_barrier_to_nonradiative_capture_eV": 0.75, "emission_peak_if_radiative_eV": 1.36, "emission_width_at_300_K_eV": 0.5}}, "structure": {"cell": {"a": 5.735, "c": 14.245}, "sites": [["Pb", "3a", 0, 0, 0], ["Pb", "3a", 0, 0, 0.4975], ["Zr", "3a", 0, 0, 0.7296], ["Ti", "3a", 0, 0, 0.2297], ["O", "9b", 0.1667, 0.8333, 0.2936], ["O", "9b", 0.1768, 0.8232, 0.7987]], "relaxed_in": "r²SCAN", "starting_structure": "a calculated one from the Materials Project"}, "ground_state": {"method": "r²SCAN", "program": "our DFT code", "energy_above_hull_meV_per_atom": 31, "magnetic_order": "none"}, "notes_on_the_results": {"notes": ["VASP then relaxed the perfect cell and five of the defect's structures in HSE06, on the same lattice. The perfect cell's atoms moved by up to 0.03 Å, which gained 0.04 eV, and the defect's structures were given the same moves beforehand. The valence-band top is the perfect cell's highest level, moved by r²SCAN's step from its k-point to the true top. The gap of 3.90 eV is HSE06's by our DFT code on r²SCAN's structure, plus the 0.02 eV by which relaxing widened it at the cell's k-point. These values leave out spin–orbit coupling, which narrows the ground state's gap by 0.04 eV.", "With r²SCAN, VASP also relaxed the states that are stable or nearly so in a larger supercell, of 130 atoms whose images lie 12.8 Å apart, and corrected them likewise. That changed their energies by +0.01 eV at +6, +0.06 eV at +5, +0.14 eV at +4, +0.17 eV at +3 and +0.17 eV at +2. HSE06 wasn't run in that cell, and its energies at those charges are given the same changes.", "As the Fermi level rises through the gap, the defect's charge seems to go from +5 to +4, then +3, then +2, then +1, then 0. (+5/+4) lies 0.07 eV above the valence-band top and 3.83 eV below the conduction-band bottom. (+4/+3) lies 0.68 eV above the valence-band top and 3.23 eV below the conduction-band bottom. (+3/+2) lies 1.93 eV above the valence-band top and 1.98 eV below the conduction-band bottom. (+2/+1) isn't settled: at a charge of +1, a further electron may well be held like the one before it, but this method can't show by how much. (+1/0) isn't settled: at a charge of +1, a further electron may well be held like the one before it, but this method can't show by how much. It isn't known whether the defect can turn negative.", "Counting from the valence-band top, the study from r²SCAN's energies, in HSE06's gap of 3.88 eV on r²SCAN's structure, has (+6/+5) at 0.29 eV; (+5/+4) at 0.50 eV; (+4/+3) at 0.99 eV; (+3/+2) at 1.93 eV; (+2/+1) not settled; (+1/0) not settled. Not all of that study's levels are settled.", "At a charge of +4, with two unpaired electrons and 88% of the atoms' spin on one Cr, it has 4 O at 1.82 to 1.85 Å, and one Pb atom has moved 0.7 Å away from it. At a charge of +3, with three unpaired electrons and 91% of the atoms' spin on one Cr, it has 4 O at 1.93 Å, and one Pb atom has moved 0.7 Å away from it. At a charge of +5, with one unpaired electron and 71% of the atoms' spin on one Cr, it has 4 O at 1.71 to 1.86 Å, and one Pb atom has moved 0.7 Å away from it. At a charge of +2, with four unpaired electrons and 91% of the atoms' spin on one Cr, it has 4 O at 1.98 Å, and one Pb atom has moved 0.9 Å away from it.", "The defect's own relaxation in HSE06 gained 0.07 eV at +6, 0.05 eV at +5, 0.04 eV at +4, 0.03 eV at +3 and 0.05 eV at +2.", "At a charge of +3 the defect can capture an electron from the conduction-band bottom, which frees 1.98 eV. The atoms then move, by 5.5 amu^½ Å in mass-weighted distance, and give 0.62 eV to phonons, so the emission peaks at 1.36 eV. Of that relaxation, 0.27 eV is the correction for the cell's size, mostly for the ions' polarisation beyond it. The motion and its forces are only those within the cell. By the forces that set off that motion, the phonons' mean energy is 61 meV, and so the Huang–Rhys factor is 10. That makes the band 0.46 eV wide at half its height in the cold, and 0.50 eV at 300 K. The two states' parabolas cross 0.75 eV up, which is the classical barrier to capture without light. Any error in HSE06's gap passes into these energies. Stiff modes rule the phonons' mean energy, and far softer ones the atoms' motion, so that Huang–Rhys factor can't be trusted. This isn't the light of a transition within Cr's own d or f shells, which wasn't calculated. In our one test, HSE06 put the emission of C in GaN 0.6 eV too low.", "At a charge of +6 at least one starting structure didn't settle, or rearranged the whole cell, and is left out. Where Cr has a partly filled d or f shell, its levels are less sure, since its starting structures and spins come from semilocal functionals, and a hybrid too can misplace such a shell. That near the valence-band top, and at so high a charge, (+5/+4) may not lie in the gap at all, given the error of the correction for the cell's size. At a charge of +5 the correction for the cell's size is 1.6 eV. It takes the charge as a point, and hasn't been tested here at so high a charge, so what rests on that state is less sure than usual.", "This defect has no settled list of stable charges in HSE06 or DD-RSH-CAM, so the functionals aren't compared on those, or on whether it has donor or acceptor levels. Of the levels that can be compared, (+5/+4) differs most: r²SCAN and HSE06 put it 13% and 2% of the way up their gaps, and differ by 11% of the gap. Levels that aren't settled in r²SCAN, HSE06 or DD-RSH-CAM are left out of this comparison, and the functionals may differ more on those. These results aren't independent: each hybrid starts from r²SCAN's structures and spins and tries no other charge, and r²SCAN takes HSE06's band edges.", "Across a series of dopants between the atoms in this crystal, r²SCAN, HSE06 and DD-RSH-CAM only partly agree on the trend of the levels that all three give as values. Among 6 dopants, 13 pairs of those levels have the same charges and lie at least 5% of the gap apart in some functional, and all three put 9 of these pairs in the same order. That leaves out any level that one of them doesn't settle, on which they may agree less. On whether a dopant can turn positive, negative, both or neither anywhere in the gap, they agree for 5 of the 5 whose stable charges all three give.", "The remaining notes are on the crystal's structure and ground state.", "Another structure of this formula, one from the Materials Project in space group P4mm, lies 10 meV per atom below the crystal."]}, "run_times": {"this_property": ["Our DFT code, r²SCAN single point (10 atoms, 4×4×4 k-mesh): 6 s on 4 vCPUs (AMD EPYC).", "Our DFT code, HSE06 single point with band energies (10 atoms, 50 k-points, bands at 3 k-points): 34 s on 16 vCPUs (AMD EPYC).", "Our DFT code, r²SCAN single point with band energies (10 atoms, 5×5×5 k-mesh, bands at 4 k-points): 7 s on 4 vCPUs (AMD EPYC).", "Our DFT code, r²SCAN DFPT Γ-point phonons, permittivity and Born charges with their ground state (10 atoms, 4×4×4 k-mesh, further k-points of its own for the field's response): 17 s on 16 vCPUs (AMD EPYC).", "Our DFT code, r²SCAN DFPT Γ-point phonons with their ground state (10 atoms, 320 k-points): 36 s on 16 vCPUs (AMD EPYC).", "pydefect, finite-size charge corrections, 71 runs: 1 to 5 s each on 4 vCPUs (AMD EPYC), summing to 3.0 min.", "Its runs, timed or not, include those on the perfect crystal, and the semilocal search for the defect's structures."]}}